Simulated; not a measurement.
{"formula": "Nb2BeGe", "space_group": "P2_1/m", "property": "Bader charges", "method": {"name": "r²SCAN, with Bader's analysis of the density", "program": "our DFT code", "known_error": "In our tests on over 100 crystals, our DFT code's and VASP's mean charges of an element differed by 0.01 e in the median, and by about 0.3 e at most, in perchlorates, where our DFT code's match a calculation with all the electrons."}, "notes": ["Sites are numbered by element in the order of the structure's list, and are given only where an element's atoms differ by 0.05 e or more.", "A Bader charge is not an oxidation state: in a salt it's usually smaller, and in an alloy it also counts how the atoms share the space.", "Our own script averages the atoms' charges, and gives any maximum of the density on a bond between two like atoms of a non-metal or metalloid to those atoms.", "Electrons between the atoms, as in an electride, count as an atom's unless the density has a maximum there."], "structure": {"cell": {"a": 5.068, "b": 3.537, "c": 7.003, "beta": 110.36}, "sites": [["Nb", "2e", 0.1883, 0.25, 0.4283], ["Nb", "2e", 0.1992, 0.25, 0.9184], ["Be", "2e", 0.6546, 0.25, 0.2888], ["Ge", "2e", 0.6382, 0.25, 0.7827]], "relaxed_in": "r²SCAN", "starting_structure": "a calculated one from the Open Quantum Materials Database"}, "values": {"mean_charges_e": {"Nb": 0.72, "Be": 0.47, "Ge": -1.91}, "charges_of_unlike_sites_e": {"Nb1": 0.67, "Nb2": 0.77}, "mean_basin_volumes_Å3": {"Nb": 16.0, "Be": 6.5, "Ge": 20.4}}, "ground_state": {"method": "r²SCAN", "program": "our DFT code", "energy_above_hull_meV_per_atom": 0, "magnetic_order": "none"}, "run_times": {"this_property": ["Our DFT code, r²SCAN single point with Bader charges (8 atoms, 756 k-points): 17 s on 16 vCPUs (Intel Xeon)."]}}